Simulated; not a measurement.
{"formula": "CeIr2Ge2", "space_group": "P4/nmm", "property": "optical response and colour of a metal", "method": {"name": "r²SCAN", "program": "dft", "known_error": "In our tests on 21 metals, its reflectance near 633 nm missed the measured one by 4 percentage points in the median, but by 19 to 28 in copper, TiN and AuAl₂, and in an earlier test by 38 in VN."}, "notes": ["The spectrum is that of independent particles, without local fields or spin–orbit coupling. The free electrons' damping isn't calculated, but taken as 0.1 eV. The transitions between bands are smeared by 0.1 eV, and their lifetimes, which would smooth peaks and dips, are left out.", "A reflectance is a flat surface's at normal incidence, and the colour is that of its mirror reflection in daylight. They and ε are means over polarisations. The film is free-standing and has that mean ε, and the sunlight is AM1.5G. The sphere is far smaller than the wavelength, and a value for a range is a mean over photon energy.", "These are the figures of the magnetic order that is given, and can change much with that order. The plasma energy and colour can be far off if the moments are false. Correlation, which makes the electrons of a narrow f band heavier, is left out, so the real plasma energies are probably lower. r²SCAN misplaces the f levels of Ce, so the transitions from or to them are unreliable.", "The lowest plasmon is taken as the first energy at which ε₁ rises through zero with an ε₂ under 2, or under 5 if that zero is sharp. The strongest peak of energy loss can lie far higher. Over 8 eV ε₁ often grazes zero, so the plasmon can be many eV wide, and another zero could have counted. Its energy hasn't been tested against measurement.", "The remaining notes are on the crystal's structure and ground state.", "r²SCAN leaves the 4f electron of trivalent Ce at the Fermi level, which can make an insulator a metal. A partly filled 4f shell has several states in r²SCAN, and a calculation can end in one that is up to 0.1 eV per atom above the lowest.", "r²SCAN can give a metal moments that are too large, or that the real one lacks, and can choose the wrong order."], "caution": "The crystal's structure or ground state is in some doubt; see the notes after the results.", "values": {"unscreened_plasma_energy_of_free_electrons_eV": 3.4, "least_unscreened_plasma_energy_over_polarisations_eV": 1.83, "polarisation_of_plasmon_and_onset": "across c", "lowest_plasmon_eV": 17.4, "interband_onset_eV": null, "reflectance_percent": {"450 nm": 47, "550 nm": 52, "633 nm": 51, "650 nm": 50}, "permittivity_at_633_nm": {"ε1": 3.7, "ε2": 20}, "interband_ε2": {"0.5 eV": 48, "0.75 eV": 35, "1 eV": 42, "1.25 eV": 27, "1.5 eV": 23, "2 eV": 20, "3 eV": 11, "5 eV": 8.9}, "colour_CIELAB": {"L*": 77, "a*": -4, "b*": 5, "C*": 6}, "sunlight_absorbed_by_an_opaque_piece_percent": 45, "daylight_through_a_10_nm_film_percent": 23, "width_of_hyperbolic_range_eV": 0.0, "absorption_of_a_small_sphere_in_water_um2_per_um3": {"400 to 700 nm": 16, "700 to 1350 nm": 5.5}, "mean_interband_ε2_from_800_to_2500_nm": 34}, "structure": {"origin_choice": 2, "cell": {"a": 4.255, "c": 10.076}, "sites": [["Ce", "2c", 0.25, 0.25, 0.2556], ["Ir", "2a", 0.75, 0.25, 0], ["Ir", "2c", 0.25, 0.25, 0.6278], ["Ge", "2b", 0.75, 0.25, 0.5], ["Ge", "2c", 0.25, 0.25, 0.8693]], "relaxed_in": "r²SCAN", "starting_structure": "a measured one from the Crystallography Open Database"}, "ground_state": {"method": "r²SCAN", "program": "dft", "energy_above_hull_meV_per_atom": 0, "magnetic_order": "ferromagnetic", "kind_of_order_is_decided_in_this_method": false}, "notes_on_the_results": {"notes": ["The free electrons' plasma energy is 3.40 eV (4.0 across c and 1.8 along c). The plasmon is given for light polarised across c, where the crystal conducts best. That polarisation's ε₁ first rises through zero at 0.90 eV, but with an ε₂ of 30 that is too damped to count as a plasmon. The lowest zero that is sharp, or has little loss, is the plasmon at 17.40 eV.", "For light polarised across c, the ε₂ of the transitions between bands is already over 1 at 0.3 eV, the lowest energy that is looked at, so no onset is given. A clear window, in which it stays under 1 just above the plasmon, is looked for only where the plasmon lies under 5 eV.", "At 633 nm, depending on the polarisation, it reflects 52% across c and 49% along c, a contrast of 2 points by the unrounded values.", "The absorption of a small sphere of it in water has no strong, clear peak between 0.5 and 5 eV, but rises to 46 μm² per μm³ by 5 eV. The sphere's plasmon needs ε₁ near −3.5 and a small ε₂.", "From 6.66 eV to 7.77 eV, ε₁ is negative for one polarisation and positive for another, and that is the widest of several such stretches. But to count as hyperbolic it has to be larger in size than ε₂ in both, and no such range is 0.05 eV wide. Within that stretch it comes nearest at 7.36 eV, where ε is 0.99 + 8.0i across c and −1.1 + 6.9i along c.", "The remaining notes are on the crystal's structure and ground state.", "Learned potentials relaxed some other structures of this formula and put them higher, and DFT didn't calculate them, so one may still be lower.", "The magnetic order is undecided, since the lowest states are too close to rank with confidence."]}, "run_times": {"this_property": ["r²SCAN single point with independent-particle optics (10 atoms, 512 k-points, 98 empty bands, spin-polarised): 19 min on 16 vCPUs (AMD EPYC)."]}}